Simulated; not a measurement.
{"step": "Rh(acac)(cod)* → Rh(acac)* + cod*", "covered_by": "B*, 20 in the cell, or 11.2 a nm²", "abbreviations": {"acac": "acetylacetonate, C5H7O2", "cod": "1,5-cyclooctadiene, C8H12"}, "face": "Rh(211)", "about": "Part of a network of reactions for the thermal atomic layer deposition of Rh on itself. The slab was cut from the crystal at rev-vdW-DF2's lattice (a = 3.811 Å), and is 8.4 Å thick, with its lowest 50% of atoms held. It has (111) terraces three atoms wide, between (100) steps. In rev-vdW-DF2's tests of this slab with Cl, CO and an adatom, a finer k-mesh than the energies' moved an energy of adsorption by up to 0.02 eV (1.3%), a wider cell (where the site was the same) by 0.006 eV (0.4%), and more held layers by 0.03 eV (1.7%), where the percentages are of those energies' mean size. The clean slab has no moment in rev-vdW-DF2, but r²SCAN+rVV10 has a magnetic state that is 2 meV an atom lower, which isn't used.", "method": "Plane-wave PAW DFT in our DFT code. rev-vdW-DF2 made the structures and vibrations, from starts that learned potentials proposed, and r²SCAN+rVV10, optB88-vdW and RPBE are single points on those structures. optB88-vdW is close kin to rev-vdW-DF2, so their agreement shows little. RPBE has no dispersion, so it binds large fragments too weakly, to the slab and to each other. A star marks what is adsorbed. Energies are electronic, with no zero-point energy unless they say so. PET-MAD ran with D3 dispersion. The slab is Rh120, with its lowest 60 atoms held, in a cell of 1.78 nm² by 27.5 Å, with a dipole correction. Its k-mesh is 2×2 shifted for structures and 2×2 shifted for energies, which are extrapolated from a Gaussian smearing of 0.2 eV. Each energy had a search for lower electronic states. rev-vdW-DF2's also tested for a magnet, and the other methods have spin only where it found one. In a bond or a structure the slab's atoms are marked (s) and the layer's (l), and z is from the slab's highest atom under the layer alone. Atoms count as bonded within 1.22 times the sum of their covalent radii plus 0.1 Å, and hollows of different stacking aren't told apart. Wavenumbers are with the slab held still, so by the reduced mass the stretch of a bond to one of its atoms is too low, by up to about half where that atom is much the lighter. The layer is held still too, so the stretch of a heavy atom's bond to one of its light atoms can be several times too low. The layer serves as the surface. Its atoms stay near their places in the lowest arrangement found in which all touch the slab, and none of the slab's moves by over about 1.8 Å. Each energy is taken against that layer alone. Whatever the equation names is added to the whole layer. Whether such a layer would form, or last at a process's temperature, isn't tested here. Each reactant and product is at its lowest found, in a cell of its own with the whole layer.", "the_layer_alone_in_rev-vdW-DF2": {"copies_by_their_bonds": {"B to 5 Rh": 11, "B to 6 Rh": 6, "B to 7 Rh": 2, "B to 3 Rh": 1}, "contacts_of_bonding_length_between_copies": {"B–B": 2}, "copies_under_a_slab_atom": 9, "it_rebuilds_the_face": "It moves atoms of the slab by up to about 1.6 Å."}, "search": "The learned potential PET-MAD began 32 scans, and refined the lowest. Another search began from a low pose of Rh(acac)(cod)* that DFT had relaxed. DFT tried only the lowest few paths, and a lower one may exist. Moves between sites are taken to be faster than the step.", "known_errors": ["Against 15 barriers of small molecules on Ru, Rh, Ir and NiAl, derived from measurements (three are those of functionals that match molecular beams, one of them RPBE), the mean absolute error was 0.41 eV (46% of the mean size) in rev-vdW-DF2, 0.50 (55%) in r²SCAN+rVV10, 0.35 (39%) in optB88-vdW and 0.16 (18%) in RPBE. On average rev-vdW-DF2 put the 7 from the gas 0.56 eV (77%) too low, the 5 splittings on the surface 0.29 eV (31%) too low and the 3 recombinations 0.28 eV (22%) too high. In rev-vdW-DF2, 29 differences between them of over 0.2 eV (0.87 on average) were 58% off, and 86% had the right sign. So rev-vdW-DF2 missed our pass mark (0.2 eV and 25%, with differences under 50% off and 85% right in sign). RPBE met it. Trends between faces are barely tested. No measured case had a halogen, a precursor or a large ligand, or was on Mo or a silicide.", "In all 26 whole reactions that were checked against tabulated enthalpies (of metal halides, carbonyls and RuO₄), all four methods put the way from the gaseous precursor to the film too far uphill, by a mean 1.6 to 1.9 eV a molecule (47% to 57% of the mean size). Their spread doesn't show this error, and how it's shared among the steps is unknown.", "That check is of clean faces. Among spectators only two values were checked, water's binding among O on Ru and CO's barrier to burning among O on Rh (with 0.44 of a layer, against the measured 0.5), and the mean absolute error was 0.18 eV (20% of the mean size) in rev-vdW-DF2, 0.33 (37%) in r²SCAN+rVV10, 0.18 (21%) in optB88-vdW and 0.27 (30%) in RPBE. These are too few for a pass.", "A lower arrangement may exist. A fragment that is no step's reactant has seldom had such a start.", "Of 161 random states and tops on covered faces, a search twice as long from another seed found one lower by over 0.1 eV for 29 (18%), by 1.12 eV at most, and only a higher one for 25. It found one for 1 of the 2 that had none.", "In 14 random cases with no spin in the narrower cells, VASP's r²SCAN+rVV10 gave the saddles' heights over their two ends within 0.008 eV of this program's on average (1.0% of their mean size), and 0.04 eV at worst."], "outcome": "The top is a saddle that was converged on DFT's forces, with a negative curvature along its mode. DFT relaxations from its two sides gave the structures before and after it. Those could stop at 0.05 eV/Å, so either may be a shelf and no true minimum. It's the highest point of a path of several stages, not all of which DFT followed. The reactants are still whole on both sides of this saddle, so it only changes how they're bound. A further search went on from there towards the products, and its top lies 0.26 eV lower in rev-vdW-DF2.", "top_above_the_reactants_eV": {"covered": {"rev-vdW-DF2": 0.68, "r²SCAN+rVV10": 0.8, "optB88-vdW": 0.83, "RPBE": 1.1, "range": "0.42 eV, 49% of their mean size (0.15 eV without RPBE)"}, "clean": {"rev-vdW-DF2": 0.58, "r²SCAN+rVV10": 0.65, "optB88-vdW": 0.45, "RPBE": 0.35}}, "top_above_the_free_molecule_eV": {"covered": {"rev-vdW-DF2": -2.32, "r²SCAN+rVV10": -2.76, "optB88-vdW": -2.28, "RPBE": 1.22, "range": "3.98 eV, 186% of their mean size (0.48 eV without RPBE)", "signs": "differ, but only by RPBE's"}, "clean": {"rev-vdW-DF2": -2.93, "r²SCAN+rVV10": -3.6, "optB88-vdW": -3.0, "RPBE": 0.19}}, "rise_of_the_top_from_the_clean_face_eV": {"rev-vdW-DF2": 0.61, "r²SCAN+rVV10": 0.84, "optB88-vdW": 0.72, "RPBE": 1.03, "range": "0.42 eV, 53% of their mean size (0.23 eV without RPBE)", "signs": "agree"}, "rates": {"about": "By transition-state theory, at kT/h over the highest in free energy of the top and the two sides, with no tunnelling, diffusion or count of equivalent paths. Where two fragments meet, a constant is per site, and is to be multiplied by both coverages. The adsorbate's atoms vibrate harmonically on a rigid slab, with imaginary modes and those under 50 cm⁻¹ raised to that, which understates the entropy of what is loosely bound. They leave out the layer's own vibrations and the entropy of its arrangements. The products apart have no energy here, so no rise to them is counted.", "°C": [200, 300, 400], "forward": {"rev-vdW-DF2_zero_point_change_to_the_top_eV": -0.09, "rev-vdW-DF2_prefactor_over_the_top_at_300_°C_per_s": "8.4e+12", "log10_rate_constant_per_s": {"rev-vdW-DF2": [6.6, 7.8, 8.6], "r²SCAN+rVV10": [5.3, 6.7, 7.7], "optB88-vdW": [4.9, 6.4, 7.5], "RPBE": [2.1, 4.0, 5.4], "range": [4.5, 3.8, 3.2], "range_without_RPBE": [1.7, 1.4, 1.1]}}, "from_the_gas": {"about": "Of an ideal gas that is trapped at every collision, and then either leaves or takes this step, on 15 sites a nm².", "collisions_per_site_and_s_at_10_Pa": [4600.0, 4200.0, 3800.0], "log10_chance_per_collision": {"rev-vdW-DF2": [0.0, 0.0, 0.0], "r²SCAN+rVV10": [0.0, 0.0, 0.0], "optB88-vdW": [0.0, 0.0, 0.0], "RPBE": [-19.6, -17.4, -15.8], "range": [19.6, 17.4, 15.8], "range_without_RPBE": [0.0, 0.0, 0.0]}}}, "in_rev-vdW-DF2": {"apart": {"Rh(acac)(cod)*": "Rh to 1 Rh; C to 1 Rh (×3); O to 1 B; O to 1 Rh"}, "along_the_path": {"before": {"eV_against_the_top_on_the_structures_mesh": -0.23, "parting_Rh1–C16_Å": 2.33, "bonded": "Rh to 2 B and 4 Rh; C to 1 Rh (×4); O to 1 Rh (×2)"}, "top": {"eV_against_the_top_on_the_structures_mesh": 0.0, "parting_Rh1–C16_Å": 2.29, "bonded": "Rh to 2 B and 4 Rh; C to 1 Rh (×4); O to 1 Rh (×2)"}, "after": {"eV_against_the_top_on_the_structures_mesh": -0.59, "parting_Rh1–C16_Å": 2.23, "bonded": "Rh to 2 B and 4 Rh; C to 1 Rh (×5); O to 1 Rh (×2)"}}, "at_the_top": {"bonds_to_the_slab_Å": {"Rh1–B(l)": [2.04, 2.16], "Rh1–Rh(s)": [2.69, 2.8, 2.86, 2.96], "C6–Rh(s)": [2.2], "O7–Rh(s)": [2.08], "C8–Rh(s)": [2.21], "C10–Rh(s)": [2.25], "O15–Rh(s)": [2.1], "C26–Rh(s)": [2.19]}, "own_bonds_Å": {"C2–C6": 1.52, "C6–O7": 1.35, "C6–C8": 1.47, "C8–C10": 1.45, "C10–C11": 1.52, "Rh1–O15": 2.32, "C10–O15": 1.34, "Rh1–C16": 2.29, "Rh1–C18": 2.36, "C16–C18": 1.38, "C18–C20": 1.5, "C20–C23": 1.53, "C23–C26": 1.51, "C26–C28": 1.42, "C28–C30": 1.51, "C16–C33": 1.51, "C30–C33": 1.53}, "bader_charge_e": -0.64, "bader_charges_e": {"Rh1": 0.15, "C2": 0.02, "C6": 0.55, "O7": -1.01, "C8": -0.11, "C10": 0.55, "C11": 0.03, "O15": -1.04, "C16": -0.09, "C18": -0.07, "C20": 0.04, "C23": 0.06, "C26": -0.08, "C28": -0.09, "C30": 0.06, "C33": 0.06}, "work_function_eV": {"the_layer_alone": 5.22, "with_it": 4.03}, "wavenumbers_cm-1": "154i 64 74 85 107 126 131 139 149 157 165 180 189 197 208 218 230 236 270 273 283 286 299 311 319 371 418 421 454 493 507 542 560 608 633 656 710 747 781 803 808 833 840 844 859 876 931 942 962 969 982 991 995 996 1006 1044 1093 1097 1137 1145 1155 1163 1203 1219 1222 1228 1244 1286 1290 1316 1324 1338 1339 1344 1367 1382 1382 1397 1401 1410 1414 1420 1422 1425 1454 1522 2621 2794 2855 2870 2893 2893 2895 2914 2931 2944 2954 2961 2987 2989 3029 3030 3046 3051 3097", "structure_Å": "Rh1 0.00 0.00 0.36; C2 3.87 -2.44 2.12; H3 3.20 -2.27 2.98; H4 4.90 -2.33 2.45; H5 3.71 -3.47 1.76; C6 3.52 -1.45 1.02; O7 2.35 -1.72 0.42; C8 3.89 -0.05 1.29; H9 4.78 0.03 1.92; C10 3.12 1.18 1.27; C11 3.57 2.30 2.18; H12 3.32 3.28 1.73; H13 3.03 2.24 3.14; H14 4.65 2.27 2.37; O15 1.83 1.31 0.90; C16 0.42 -0.69 2.50; H17 1.51 -0.65 2.43; C18 -0.20 -1.78 1.90; H19 0.45 -2.47 1.37; C20 -1.55 -2.35 2.23; H21 -1.40 -3.07 3.06; H22 -1.87 -3.02 1.39; C23 -2.73 -1.44 2.58; H24 -3.65 -2.04 2.49; H25 -2.68 -1.14 3.64; C26 -2.91 -0.20 1.74; H27 -3.97 0.10 1.59; C28 -2.03 0.91 1.78; H29 -2.49 1.83 1.37; C30 -1.03 1.33 2.84; H31 -1.62 1.89 3.60; H32 -0.34 2.07 2.40; C33 -0.22 0.23 3.51; H34 -0.85 -0.34 4.21; H35 0.57 0.70 4.12; Rh(s) -0.20 0.12 -2.43; Rh(s) 1.62 1.84 -1.12; Rh(s) 2.16 -0.87 -1.47; Rh(s) -2.55 -0.35 -0.41; B(l) -1.17 1.22 -0.98; B(l) -0.73 -1.33 -1.01; Rh(s) 4.83 -1.69 -0.73; Rh(s) 4.35 1.01 -0.60"}}, "notes": ["Rh(acac)(cod)* is bound differently on the clean face (Rh to 5 Rh; C to 1 Rh (×4); O to 1 Rh (×2); H to 1 Rh), so the two faces' values are of unlike states.", "Rh(acac)(cod)* is taken as it lands from the gas, with no full bond from its Rh to the slab. A form with one may be much lower, and may be the one in which it lands on another face.", "The two faces' tops are bound in unlike ways, so their difference includes a change of path.", "In RPBE the reactant lies above the free molecule at this structure, so barriers and rates from that state mean little there."], "doubts": ["Some of these results are doubtful; see the notes after them."], "notes_on_the_results": {"doubts": ["Rh(acac)(cod)* moves an atom of the slab or the layer by 0.93 Å, so it doesn't simply lie on the face as that was cut."]}, "run_times": ["a search for a fragment's layers with the learned potential PET-MAD (162 atoms): 10,032 s on 16 vCPUs (AMD EPYC).", "anneals by molecular dynamics, and relaxations with a learned potential, and not DFT (140 atoms): 76 s on one shared H100.", "relaxations with a learned potential, and not DFT (140 atoms): 1 s on one shared H100.", "rev-vdW-DF2 relaxation of a slab in our DFT code, 5 runs (140 atoms): 194 to 853 s each on 16 vCPUs (AMD EPYC, Intel Xeon).", "rev-vdW-DF2 single point on a slab in our DFT code, with a search for lower electronic states, 4 runs (140 to 175 atoms): 91 to 1,140 s each on 16 vCPUs (AMD EPYC, Intel Xeon).", "a search for a fragment's poses with the learned potential PET-MAD (175 atoms): 4,739 s on 16 vCPUs (Intel Xeon).", "a search for a step's saddles with the learned potential PET-MAD, 3 runs (175 atoms): 4,907 to 7,665 s each on 16 vCPUs (Intel Xeon).", "rev-vdW-DF2 search for a saddle and its ends in our DFT code, with the learned potential PET-MAD choosing the steps, 3 runs (175 atoms): 3,518 to 17,344 s each on 16 vCPUs (AMD EPYC, Intel Xeon).", "r²SCAN+rVV10 single point on a slab in our DFT code, with a search for lower electronic states, 2 runs (140 to 175 atoms): 618 to 642 s each on 16 vCPUs (Intel Xeon).", "optB88-vdW single point on a slab in our DFT code, with a search for lower electronic states, 2 runs (140 to 175 atoms): 544 to 731 s each on 16 vCPUs (Intel Xeon).", "RPBE single point on a slab in our DFT code, with a search for lower electronic states, 2 runs (140 to 175 atoms): 81 to 147 s each on 16 vCPUs (AMD EPYC, Intel Xeon).", "rev-vdW-DF2 force constants of an adsorbate by finite differences in our DFT code, 6 runs (175 atoms): 3,147 to 4,284 s each on 16 vCPUs (Intel Xeon)."]}